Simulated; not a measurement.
{"formula": "NaNpPd2P2", "space_group": "P-3m1", "property": "magnetic ground state among collinear orders", "method": {"name": "r²SCAN", "program": "dft", "known_error": "On compounds of Ce, Yb and the actinides in our tests, it told rightly whether a magnet has a net moment or is an antiferromagnet in 29 of 41, and gave moments to 30 of 43 that have no magnetic order."}, "notes": ["The moments are spins alone, and a site's is that within a sphere whose radius is about 0.4 of its atom's shortest bond.", "The values with spin–orbit coupling rest on a further run, with no atom moved and the spins started along c. All the others leave it out. A small change in an actinide's spin doesn't show that the coupling matters little.", "A partly filled 5f shell has several states in r²SCAN, and a calculation can end in one that is up to 0.1 eV per atom above the lowest, with another gap and another ranking of the magnetic orders. In our tests, r²SCAN's volumes for metals with moments on uranium, plutonium or americium ran from 6% too small to 15% too large.", "The moments on neptunium are the spins alone, without the orbital moment, which opposes the spin and is usually as large or larger. The real moments on neptunium, and their order, may be quite different, and in many such metals they vanish.", "DFT can miss strong correlation in the 5f bands of neptunium, so the real states at the Fermi level may be quite different.", "r²SCAN can give a metal moments that are too large, or that the real one lacks, and can choose the wrong order."], "caution": "Some of these results are doubtful; see the notes after them.", "values": {"magnetic_order": "antiferromagnetic", "kind_of_order_is_decided_in_this_method": false, "net_moment_μB_per_formula_unit": 0.0, "site_moments_μB": {"Np": [3.53, -3.53], "P": [0.05, -0.05]}, "with_spin_orbit": {"sizes_of_spin_moments_μB": {"Np": 3.38}}, "without_it_on_the_same_k_points": {"sizes_of_spin_moments_μB": {"Np": 3.57}}, "list_of_orders": [{"order": "the ground state's order (spins opposed in none of the Np–Np pairs at 4.06 Å, none at 7.03 Å and all at 8.23 Å)", "energy_meV_per_magnetic_atom": -0.2}, {"order": "parallel spins", "energy_meV_per_magnetic_atom": 0}, {"order": "spins opposed in none of the Np–Np pairs at 4.06 Å, none at 7.03 Å and half at 8.23 Å", "energy_meV_per_magnetic_atom": 0.1}, {"order": "spins opposed in 2/3 of the Np–Np pairs at 4.06 Å, 1/3 at 7.03 Å and none at 8.23 Å", "energy_meV_per_magnetic_atom": 13.3}]}, "structure": {"cell": {"a": 4.06, "c": 8.227}, "sites": [["Na", "1a", 0, 0, 0], ["Np", "1b", 0, 0, 0.5], ["Pd", "2d", "1/3", "2/3", 0.2399], ["P", "2d", "1/3", "2/3", 0.7207]], "relaxed_in": "r²SCAN", "starting_structure": "a calculated one from the Alexandria database"}, "ground_state": {"method": "r²SCAN", "program": "dft", "energy_above_hull_meV_per_atom": 0}, "notes_on_the_results": {"notes": ["By their coarse meshes of k-points, the list's energies can be several meV off.", "The magnetic order is undecided, since the lowest states are too close to rank with confidence. One of them has a net moment of 3.7 μB per formula unit, and the values are for another. Spins are parallel out to 8.12 Å, and opposed in all of the Np–Np pairs at 8.23 Å and in all at 9.17 Å. The spins form alternating (001) layers, 8.2 Å apart.", "This is the lowest state found from seven collinear starts. The list's distances and energies, per Np, are from rougher runs with fewer k-points, on the structure relaxed from parallel spins. With the full k-points, and relaxed only where that promised a gain, this state lies 1.4 meV per Np below parallel spins. Relaxing this order promised next to no gain, so its structure is the one to which the parallel start relaxed. The list leaves out further states, from +17.5 up."]}}